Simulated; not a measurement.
{"stack_from_the_bottom_up": "Rh(111) | about 7.5 Si atoms per nm² | Rh(111)", "subject": "The electrical resistance and the adhesion of a join that holds foreign atoms, such as an etch, a precursor or the air leaves, as at the floor of a via in a chip's wiring.", "series": ["Conductors on both sides of about 7.5 Si atoms per nm² (what changes is the conductor)", "Si between two crystals of Rh(111) (what changes is its amount)", "About 7.5 foreign atoms per nm² between two crystals of Rh(111) (what changes is their element)"], "method": {"structure": "Plane-wave PAW r²SCAN in our DFT code, at 0 K, with a smooth cutoff centred on 450 eV and no spin–orbit coupling. The slab has 90 atoms and 56 Å², with vacuum beyond it and a dipole correction. Its crystals share one plane lattice, at which each bulk was relaxed along the normal. Each lead's outer planes keep that bulk's spacing, and the upper ones move as one block. The rest was relaxed with 16 k-points in the plane and 0.2 eV of Gaussian smearing, without spin.", "search": "The learned potentials PET-MAD-XS and PET-MAD proposed forms, in 1,350 relaxations and short anneals. Those varied each crystal's translation and twin, the foreign atoms' places, and the number of each lead's atoms at its face (by whole formula units), which come from or go to its bulk. 2 of 4 independent searches ended within 0.01 J/m² of PET-MAD's lowest. r²SCAN relaxed 15 forms, and the lowest that kept both leads' crystals whole is given, whose start PET-MAD had put 0.04 J/m² over its own. The faces, their orientation and the repeat were chosen, and the foreign atoms were kept at the join and from forming a gas's molecules, so their loss wasn't tried.", "resistance": "Landauer transmission at zero bias between two semi-infinite perfect crystals, from plane-wave PAW DFT in our DFT code, in r²SCAN, PBEsol and LAK (the meta-GGA of Lebeda, Aschebrock and Kümmel), all on one structure. The junction's potential comes from a slab of 180 atoms, with about 15 Å or more of each crystal, k-points that span 38 Å or more, a Gaussian smearing of 0.1 eV and no search for lower electronic states. Each crystal's potential comes from a bulk run of its own. The plane waves fade out smoothly around 450 eV in r²SCAN, 360 eV in PBEsol and 570 eV in LAK. The conductance per area, G, is averaged over the electrons' energies at 300 K, with the atoms at rest, and is summed over 100 inequivalent k-points in r²SCAN, on a fixed mesh of 14×14. With G₁ and G₂ the perfect crystals' ballistic conductances, the specific resistance is 1/G − (1/G₁ + 1/G₂)/2, a formula that takes the arriving electrons' directions to be randomised. 1 fΩ m² is 10⁻¹⁵ Ω m².", "adhesion": "The work of separation is the least that was found for a cut at the join, with the foreign atoms free to take any place on either face, so a fast crack may need more. The leads' atoms only relax after each such move, though that can rebuild a face. None comes from or goes to the bulk on parting, so the faces keep any vacancies of the join. The potentials relaxed 874 partings, and r²SCAN their best 6. Those came from two independent searches, whose works differed by 0.05 J/m² (1.3%). They tried other places for the foreign atoms only in cuts that ran among them or within about a plane of the nearest, though then from any depth, and only relaxed the other cuts. Each half keeps the stack's plane lattice, and was shaken and relaxed by r²SCAN, with no other search for reconstructions. The energies are single points with 28 k-points and 0.15 eV of smearing, extrapolated to none, each with a search for lower electronic states, which tries other magnetic orders in r²SCAN only. PBEsol and RPBE use r²SCAN's structures, scaled evenly to their own mean volume of the two leads."}, "checks_and_errors": {"resistance": "This method missed its lab check. On sharp joins of 27 pairs of elemental metals, the main method differed from the resistances measured in cold, mostly sputtered multilayers by a factor of 1.8 on average, with 16 too high, and several off by over threefold. A magnet counted by a quarter of the sum of its two spins' resistances. Without the 4 pairs that mix most in those samples the mean factor was 1.6. Where two pairs' measurements differ by over 75%, it ordered them rightly 83% of the time. Through a layer of h-BN it was many orders of magnitude under the one measurement, whose transferred sheet may not have been in clean contact. We found no usable measurement for a conducting liner, a residue or a compound's join. As a second code, SIESTA with TBtrans repeated 88 of our smaller junctions in PBEsol, on the same structures and by the same formula. Of those, 53 had a liner or residue, and 81 were drawn at random. It gave no result on 2 more. It hadn't finished 2 more. Our DFT code's whole resistance differed from SIESTA's by a median 1.9%, and by at most 17%.", "adhesion": "Works of adhesion missed our lab check, on 12 similar pairs, nearly all with Cu. Clean cells at 0 K differed from the measurements, most of which were made hot, by 99% of their size on average (10 too high).", "our_tests_of_these_stacks": "In 12 stacks, longer leads with refined k-points moved the resistance by under 4%, but by 9% through graphene. In eight, denser k-points moved the work by under 1%. The structure is far less sure. Nearly tied forms have differed twofold in resistance. In ten such joins a repeat of 1.6 to 2 times the area, with nearly the same amount, changed the resistance by a median 11% and by up to 33%. It changed the work by a median 11% and by up to 43%, except that the weakest join's doubled. Those changes include any misses of the searches. In 12 drawn at random, a search of twice the effort from another seed ended over 0.01 J/m² lower twice and higher twice, by up to 0.09 J/m² (about 4% of a typical work). ", "limits": "A join with foreign atoms is in the lowest form that was found with the conductors' faces free to rearrange, and not as a process would leave it. Leads of one conductor are aligned or twinned, so their clean join has no ordinary grain boundary and little or no resistance, whereas two conductors' has its own. The repeat is too small for wide islands. Semilocal functionals can make an oxide or a halide conduct too well."}, "layers_in_r²SCAN": {"lower Rh": {"crystal": "fcc", "surface_cells": 9, "principal_strains_in_the_plane_percent": [0.0, 0.0], "strain_along_the_normal_percent": 0.0}, "Si": {"atoms": {"Si": 4}, "atoms_per_nm2": 7.1, "range_of_their_heights_A": 0.07}, "upper Rh": {"crystal": "fcc", "surface_cells": 9, "principal_strains_in_the_plane_percent": [0.0, 0.0], "strain_along_the_normal_percent": 0.0, "least_angle_between_its_closest_rows_and_those_of_the_crystal_below_deg": 0, "orientation": "the lower lead's"}, "the_conductor's_atoms_at_the_join_beyond_two_perfect_faces": -4}, "resistance": {"by_method": {"r²SCAN": {"specific_resistance_fOhm_m2": 0.495, "conductance_per_fOhm_m2": 1.047, "perfect_crystal's_ballistic_conductance_per_fOhm_m2": 2.17, "percent_of_channels_reflected": 51.8, "change_in_the_resistance_on_every_other_k_point_percent": 1.9}, "PBEsol": {"specific_resistance_fOhm_m2": 0.492, "conductance_per_fOhm_m2": 1.049, "perfect_crystal's_ballistic_conductance_per_fOhm_m2": 2.17, "percent_of_channels_reflected": 51.6, "change_in_the_resistance_on_every_other_k_point_percent": 2.6}, "LAK": {"specific_resistance_fOhm_m2": 0.496, "conductance_per_fOhm_m2": 1.056, "perfect_crystal's_ballistic_conductance_per_fOhm_m2": 2.22, "percent_of_channels_reflected": 52.4, "change_in_the_resistance_on_every_other_k_point_percent": 0.9}}, "range_across_methods_as_percent_of_their_mean": 0.9, "what_it_adds_to_a_via_of_10_by_10_nm_in_r²SCAN_ohm": 4.95}, "adhesion": {"the weakest cut": {"work_of_separation_J_m2": {"r²SCAN": 3.95, "PBEsol": 4.34, "RPBE": 3.19}, "Si_atoms_on_each_half": {"lower": 1, "upper": 3}, "outer_layers_of_each_relaxed_half_ending_at_its_face": {"lower": "9 Rh / 8 Rh + 1 Si", "upper": "9 Rh / 6 Rh + 3 Si"}, "work_functions_of_the_parted_faces_in_r²SCAN_eV": {"lower half": 5.09, "upper half": 4.96}}}, "other_low_forms": [{"upper_lead's_orientation": "turned by 180° about the normal from the given form's", "r²SCAN_energy_over_the_given_form_J_m2": 0.029, "r²SCAN_specific_resistance_fOhm_m2": 0.591}, {"upper_lead's_orientation": "turned by 180° about the normal from the given form's", "r²SCAN_energy_over_the_given_form_J_m2": 0.029, "r²SCAN_specific_resistance_fOhm_m2": 0.591}], "with_copper_for_comparison": {"Cu(111) | about 7.5 Si atoms per nm² | Cu(111)": {"specific_resistance_fOhm_m2": {"r²SCAN": 0.29, "PBEsol": 0.276, "LAK": 0.309}, "work_of_separation_J_m2": {"r²SCAN": 2.47, "PBEsol": 2.7, "RPBE": 1.8}, "notes": ["On parting, 8 Cu of the leads moved by over 1 Å (up to 1.5), and the work includes whatever that rebuilding gains."]}}, "bonds_and_charges_in_r²SCAN": {"Si": {"its_atoms": {"Si": {"atoms": 4, "mean_bader_charge_e": 0.85, "mean_hirshfeld_moment_muB": 0.0}}, "their_neighbours": {"Si-Si": {"shortest_A": 3.02}, "Si-Rh": {"shortest_A": 2.44, "within_3.04_A": {"for_each_atom": 9.5, "mean_A": 2.56}}}, "the_leads'_atoms_within_its_range_of_heights": {"Rh": {"atoms": 5, "mean_bader_charge_e": -0.22, "mean_hirshfeld_moment_muB": 0.01}}, "the_leads'_atoms_that_it_touches_beyond_that_range": {"Rh": {"atoms": 16, "mean_bader_charge_e": -0.14, "mean_hirshfeld_moment_muB": -0.02}}}, "the leads' deeper relaxed planes": {"lower Rh": {"Rh": {"atoms": 10, "mean_bader_charge_e": 0.0, "mean_hirshfeld_moment_muB": -0.05}}, "upper Rh": {"Rh": {"atoms": 18, "mean_bader_charge_e": 0.0, "mean_hirshfeld_moment_muB": -0.07}}}, "net_bader_charge_e_per_nm2": {"Si": 6.0}}, "notes": ["From the bottom up, the repeat's layers of atoms around the Si are 9 Rh / 5 Rh + 4 Si / 9 Rh, with 2.1 and 2.1 Å between their mean heights. The plane there that the fewest bonds between the leads' atoms cross has 56% as many as in the lower crystal, counting a bond as fading from 2.77 to 3.09 Å.", "On parting, 3 Rh of the leads moved by over 1 Å (up to 2.7), and the work includes whatever that rebuilding gains.", "r²SCAN found moments of up to 0.4 μB in the stack, 0.5 μB in the lower half and 0.4 μB in the upper half, counting the slab's far faces. The other methods' single points lost them, so those moments may be an artefact of r²SCAN."], "structure": {"about": "The relaxed slab. Its first 18 atoms and its next 18 are perfect crystal, which the lower and the upper lead continue.", "cell_A": [[8.0623, 0.0, 0.0], [-4.0312, 6.9822, 0.0], [0.0, 0.0, 33.0]], "atoms_A": [["Rh", 2.687, 3.103, 8.694], ["Rh", 1.344, 5.431, 8.694], ["Rh", 4.031, 0.776, 8.694], ["Rh", 5.375, 3.103, 8.694], ["Rh", 4.031, 5.431, 8.694], ["Rh", 6.719, 0.776, 8.694], ["Rh", 0.0, 3.103, 8.694], ["Rh", -1.344, 5.431, 8.694], ["Rh", 1.344, 0.776, 8.694], ["Rh", 1.344, 3.879, 6.5], ["Rh", 0.0, 6.206, 6.5], ["Rh", 2.687, 1.552, 6.5], ["Rh", 4.031, 3.879, 6.5], ["Rh", 2.687, 6.206, 6.5], ["Rh", 5.375, 1.552, 6.5], ["Rh", -1.344, 3.879, 6.5], ["Rh", -2.687, 6.206, 6.5], ["Rh", 0.0, 1.552, 6.5], ["Rh", 6.716, 2.27, 23.945], ["Rh", 5.372, 4.597, 23.945], ["Rh", 4.029, 6.925, 23.945], ["Rh", 1.341, 2.27, 23.945], ["Rh", -0.003, 4.597, 23.945], ["Rh", -1.346, 6.925, 23.945], ["Rh", 4.029, 2.27, 23.945], ["Rh", 2.685, 4.597, 23.945], ["Rh", 1.341, 6.925, 23.945], ["Rh", -0.003, 1.494, 26.14], ["Rh", -1.346, 3.822, 26.14], ["Rh", -2.69, 6.149, 26.14], ["Rh", 2.685, 1.494, 26.14], ["Rh", 1.341, 3.822, 26.14], ["Rh", -0.003, 6.149, 26.14], ["Rh", 5.372, 1.494, 26.14], ["Rh", 4.029, 3.822, 26.14], ["Rh", 2.685, 6.149, 26.14], ["Rh", 4.058, 2.252, 17.335], ["Rh", 2.77, 3.037, 15.211], ["Rh", 1.343, 0.748, 15.224], ["Rh", 3.945, 5.443, 15.234], ["Rh", -0.078, 3.041, 15.211], ["Rh", -1.262, 5.442, 15.235], ["Rh", 5.375, 1.576, 13.515], ["Rh", 4.041, 3.888, 13.055], ["Rh", 2.656, 6.225, 13.111], ["Rh", -0.005, 1.543, 13.041], ["Rh", -1.353, 3.888, 13.055], ["Rh", -2.688, 6.2, 13.047], ["Rh", 2.693, 1.542, 13.04], ["Rh", 1.345, 3.872, 13.069], ["Rh", 0.033, 6.224, 13.114], ["Rh", 4.042, 2.321, 10.869], ["Rh", 2.683, 4.661, 10.857], ["Rh", 5.375, 0.021, 10.889], ["Rh", 6.707, 2.321, 10.869], ["Rh", -2.687, 4.651, 10.856], ["Rh", 8.051, 0.0, 10.853], ["Rh", 1.344, 2.327, 10.845], ["Rh", 0.005, 4.661, 10.857], ["Rh", 2.699, 0.0, 10.853], ["Rh", 2.674, 4.589, 17.394], ["Rh", 1.34, 6.901, 16.932], ["Rh", 5.372, 4.604, 17.374], ["Rh", 4.021, 6.938, 17.41], ["Rh", 6.683, 2.253, 17.327], ["Rh", 0.006, 4.588, 17.395], ["Rh", -1.341, 6.937, 17.41], ["Rh", 1.341, 2.279, 17.407], ["Rh", 4.036, 3.817, 19.58], ["Rh", 2.671, 6.159, 19.569], ["Rh", 5.373, 1.472, 19.545], ["Rh", -1.354, 3.817, 19.58], ["Rh", -2.69, 6.15, 19.593], ["Rh", -0.015, 1.495, 19.586], ["Rh", 1.341, 3.827, 19.587], ["Rh", 0.011, 6.159, 19.569], ["Rh", 2.697, 1.495, 19.587], ["Rh", 5.372, 3.041, 21.761], ["Rh", 4.026, 5.376, 21.773], ["Rh", 6.715, 0.72, 21.782], ["Rh", -0.003, 3.05, 21.79], ["Rh", -1.343, 5.375, 21.773], ["Rh", 1.341, 0.727, 21.774], ["Rh", 2.686, 3.05, 21.79], ["Rh", 1.341, 5.376, 21.781], ["Rh", 4.03, 0.72, 21.782], ["Si", 5.375, 3.346, 15.259], ["Si", 3.832, 0.748, 15.223], ["Si", 6.915, 0.75, 15.224], ["Si", 1.344, 5.135, 15.185]]}, "run_times": ["r²SCAN relaxation of a bulk crystal, in our DFT code (1 atoms): 4 s on 8 vCPUs (AMD EPYC).", "r²SCAN relaxation of the bulk crystals on their common plane lattice, in our DFT code (1 atoms): 7 s on 8 vCPUs (AMD EPYC).", "search for the stack's forms with the learned potentials PET-MAD-XS and PET-MAD, 4 runs (90 atoms): 1,510 to 2,586 s each on 16 vCPUs (AMD EPYC, Intel Xeon).", "r²SCAN relaxation of the stack, in our DFT code, 15 runs (89 to 92 atoms): 17 to 31 s each on one H200.", "r²SCAN single point of a strained bulk crystal, in our DFT code (1 atoms): 16 s on 8 vCPUs (AMD EPYC).", "r²SCAN single point, in our DFT code, 6 runs (45 to 90 atoms): 37 to 87 s each on one H200.", "search for the weakest cut with the learned potentials PET-MAD-XS and PET-MAD, 2 runs (90 atoms): 157 to 379 s each on 16 vCPUs (AMD EPYC, Intel Xeon).", "r²SCAN relaxation of one of the parted halves, in our DFT code, 12 runs (45 to 54 atoms): 9 to 15 s each on one H200.", "r²SCAN relaxation of one of the parted halves, in our DFT code (36 atoms): 74 s on 16 vCPUs (AMD EPYC).", "PBEsol relaxation of a bulk crystal, in our DFT code (1 atoms): 9 s on 8 vCPUs (AMD EPYC).", "PBEsol single point, in our DFT code, 3 runs (45 to 90 atoms): 15 to 24 s each on one H200.", "RPBE relaxation of a bulk crystal, in our DFT code (1 atoms): 6 s on 8 vCPUs (AMD EPYC).", "RPBE single point, in our DFT code, 3 runs (45 to 90 atoms): 18 to 30 s each on one H200.", "r²SCAN transmission in our DFT code, 3 runs (180 atoms): 78 to 84 s each on one H200.", "PBEsol transmission in our DFT code (180 atoms): 94 s on one H200.", "LAK transmission in our DFT code (180 atoms): 111 s on one H200."]}